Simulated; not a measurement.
{"formula": "Li2Co12P7", "space_group": "P-6", "property": "magnetic ground state among collinear orders", "method": {"name": "r²SCAN", "program": "dft", "known_error": "On metals of V to Ni other than oxides and halides in our tests, it told rightly whether a magnet has a net moment or is an antiferromagnet in 82 of 96, made strong magnets' net moments 14% too large on average, and gave moments to 13 of 22 that have no magnetic order. Its competing phases and elements may have used any of our builds. Put on one zero, their energies agreed within 0.13 meV per atom in nine of ten, but about one magnetic run in fifty ended in another state."}, "notes": ["The moments are spins alone, and a site's is that within a sphere whose radius is about 0.4 of its atom's shortest bond.", "A label such as Co3 counts that element's sites, in the structure's order.", "Plain r²SCAN's moments in the antiferromagnetic metals that we tested were about right where the measured ones are large, but 1 to 2 μB too high where those are about 2 μB or less. Plain r²SCAN also gives moments, small or large, to many metals that have no magnetic order."], "caution": "Some of these results are doubtful; see the notes after them.", "values": {"magnetic_order": "antiferromagnetic", "kind_of_order_is_decided_in_this_method": true, "net_moment_μB_per_formula_unit": 0.0, "site_moments_μB": {"Co3": [0.04, -0.04], "Co4": [0.96, -0.96]}, "list_of_orders": [{"order": "the ground state's order (spins opposed in none of the Co4–Co4 pairs at 3.09 Å, all at 3.45 Å and none at 5.73 Å)", "energy_meV_per_magnetic_atom": -3.2}, {"order": "parallel spins", "energy_meV_per_magnetic_atom": 0}, {"order": "spins opposed in none of the Co4–Co4 pairs at 3.09 Å, all at 3.45 Å and 2/3 at 5.73 Å", "energy_meV_per_magnetic_atom": 7.4}, {"order": "spins opposed in none of the Co4–Co4 pairs at 3.09 Å, none at 3.45 Å and 2/3 at 5.73 Å", "energy_meV_per_magnetic_atom": 17.7}]}, "structure": {"cell": {"a": 8.803, "c": 3.455}, "sites": [["Li", "1a", 0, 0, 0], ["Li", "1d", "1/3", "2/3", 0.5], ["Co", "3j", 0.1029, 0.3923, 0], ["Co", "3j", 0.3915, 0.2161, 0], ["Co", "3k", 0.0523, 0.7709, 0.5], ["Co", "3k", 0.5321, 0.0984, 0.5], ["P", "1e", "2/3", "1/3", 0], ["P", "3j", 0.0818, 0.6258, 0], ["P", "3k", 0.2557, 0.0428, 0.5]], "relaxed_in": "r²SCAN", "starting_structure": "a calculated one from the Materials Project"}, "ground_state": {"method": "r²SCAN", "program": "dft", "energy_above_hull_meV_per_atom": 0}, "notes_on_the_results": {"notes": ["By their coarse meshes of k-points, the list's energies can be several meV off.", "Spins are parallel out to 3.11 Å, and opposed in all of the Co4–Co4 pairs at 3.46 Å and in all at 4.65 Å. The spins form alternating (001) layers, 3.5 Å apart.", "This is the lowest state found from ten collinear starts. The list's distances and energies, per magnetic atom, are from rougher runs with fewer k-points, on the structure relaxed from parallel spins. With the two compared states relaxed and with the full k-points, this state lies 4.9 meV per magnetic atom below parallel spins. The list leaves out further states, from +19.6 up. The atoms that count as magnetic here are 1/4 of the Co."]}}